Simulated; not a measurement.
{"step": "AlFI* → AlF* + I*", "face": "CoAl(110)", "about": "Part of a network of reactions for the thermal atomic layer deposition of CoAl on itself. The slab was cut from the crystal at rev-vdW-DF2's lattice (a = 2.839 Å), and is 6.2 Å thick, with its lowest 50% of atoms held and Al and Co outermost. It's the face that NiAl and RhAl have lowest in rev-vdW-DF2, and its surface energy is 5% above that of CoAl's own lowest, (210), at the middle of the film's range of chemical potentials. In rev-vdW-DF2's tests of this slab with Cl, CO and an adatom, a finer k-mesh than the energies' moved an energy of adsorption by up to 0.02 eV (0.8%), a wider cell (where the site was the same) by 0.006 eV (0.3%), and more held layers by 0.04 eV (1.9%), where the percentages are of those energies' mean size. The clean slab has no moment in rev-vdW-DF2, but r²SCAN+rVV10 has a magnetic state that is 41 meV an atom lower, which isn't used.", "method": "Plane-wave PAW DFT in our DFT code. rev-vdW-DF2 made the structures and vibrations, from starts that learned potentials proposed, and r²SCAN+rVV10, optB88-vdW and RPBE are single points on those structures. optB88-vdW is close kin to rev-vdW-DF2, so their agreement shows little, and RPBE has no dispersion, so it binds large fragments too weakly. A star marks what is adsorbed. Each fragment is alone in its cell on a clean face, where a film that grows is crowded and rough. Energies are electronic, with no zero-point energy unless they say so. The slab is Al32Co32, with its lowest 32 atoms held, in a cell of 0.91 nm² by 22.5 Å, with a dipole correction. Its k-mesh is 2×2 shifted for structures and 3×3 shifted for energies, which are extrapolated from a Gaussian smearing of 0.2 eV. Each energy had a search for lower electronic states. rev-vdW-DF2's also tested for a magnet, and the other methods have spin only where it found one. Wavenumbers are with the slab held still, so by the reduced mass the stretch of a bond to one of its atoms is too low, by up to about half where that atom is much the lighter. Reactants and products are each at their lowest found, and apart, from runs that aren't among those timed here. Atoms count as bonded within 1.22 times the sum of their covalent radii plus 0.1 Å, and hollows of different stacking aren't told apart.", "search": "The learned potential PET-MAD began 18 scans and 40 guesses with the bonds half made, and refined the lowest, which it also tried at 24 other places. Another learned potential climbed from 32 copies of the lowest tops. DFT tried 1 of the lowest paths, and a lower one may exist. Moves between sites and conformers are taken to be faster than the step. One calculator jumped between all these structures, which is the likely cause of any warning on its trajectory's energy.", "known_errors": ["Against 15 barriers of small molecules on Ru, Rh, Ir and NiAl, derived from measurements (three are those of functionals that match molecular beams, one of them RPBE), the mean absolute error was 0.41 eV (46% of the mean size) in rev-vdW-DF2, 0.50 (55%) in r²SCAN+rVV10, 0.35 (39%) in optB88-vdW and 0.16 (18%) in RPBE. On average rev-vdW-DF2 put the 7 from the gas 0.56 eV (77%) too low, the 5 splittings on the surface 0.29 eV (31%) too low and the 3 recombinations 0.28 eV (22%) too high. In rev-vdW-DF2, 29 differences between them of over 0.2 eV (0.87 on average) were 58% off, and 86% had the right sign. So rev-vdW-DF2 missed our pass mark (0.2 eV and 25%, with differences under 50% off and 85% right in sign). RPBE met it. Trends between faces are barely tested. No measured case had a halogen, a precursor or a large ligand, or was on Mo or a silicide.", "In all 26 whole reactions that were checked against tabulated enthalpies (of metal halides, carbonyls and RuO₄), all four methods put the way from the gaseous precursor to the film too far uphill, by a mean 1.6 to 1.9 eV a molecule (47% to 57% of the mean size). Their spread doesn't show this error, and how it's shared among the steps is unknown.", "A random 162 steps were searched again on PET-MAD alone, about three times as hard and from another seed. In rev-vdW-DF2 its top was over 0.1 eV lower (about 14% of a typical barrier) in 24, and that much higher in 11. Only 10 of the lower ones were converged saddles that lead to the products, and those were at most 0.5 eV lower.", "As a test of the program alone, VASP made r²SCAN+rVV10 single points on the same structures for 1099 steps of smaller fragments without spin. Its barriers differed from our DFT code's by a mean 0.004 eV (0.6% of their mean size), and by at most 0.03."], "outcome": "The top is a saddle that was converged on DFT's forces, with a negative curvature along its mode. DFT relaxations from its two sides gave the structures before and after it. Those could stop at 0.05 eV/Å, so either may be a shelf and no true minimum. The Al–I distance is already 3.36 Å in the minimum before this saddle, as such a bond is stretched in the reactant too.", "top_above_the_reactants_eV": {"rev-vdW-DF2": 0.21, "r²SCAN+rVV10": 0.24, "optB88-vdW": 0.2, "RPBE": 0.19, "range": "0.05 eV, 24% of their mean size (0.04 eV without RPBE)"}, "reaction_energy_eV": {"rev-vdW-DF2": -0.15, "r²SCAN+rVV10": -0.16, "optB88-vdW": -0.16, "RPBE": -0.18, "range": "0.03 eV, 18% of their mean size (0.01 eV without RPBE)", "signs": "agree"}, "rates": {"about": "By transition-state theory, at kT/h over the highest in free energy of the top and the two sides, with no tunnelling, diffusion or count of equivalent paths. Where two fragments meet, a constant is per site, and is to be multiplied by both coverages. The adsorbate's atoms vibrate harmonically on a rigid slab, with imaginary modes and those under 50 cm⁻¹ raised to that, which understates the entropy of what is loosely bound.", "°C": [200, 300, 400], "forward": {"rev-vdW-DF2_zero_point_change_to_the_top_eV": -0.01, "rev-vdW-DF2_prefactor_over_the_top_at_300_°C_per_s": "6.2e+12", "log10_rate_constant_per_s": {"rev-vdW-DF2": [10.7, 11.0, 11.3], "r²SCAN+rVV10": [10.3, 10.8, 11.1], "optB88-vdW": [10.8, 11.2, 11.4], "RPBE": [10.9, 11.2, 11.5], "range": [0.6, 0.4, 0.4], "range_without_RPBE": [0.5, 0.4, 0.3]}}, "backward": {"rev-vdW-DF2_zero_point_change_to_the_top_eV": -0.01, "rev-vdW-DF2_prefactor_over_the_top_at_300_°C_per_s": "4.7e+12", "log10_rate_constant_per_s": {"rev-vdW-DF2": [8.9, 9.6, 10.0], "r²SCAN+rVV10": [8.5, 9.2, 9.8], "optB88-vdW": [9.0, 9.7, 10.1], "RPBE": [8.8, 9.5, 10.0], "range": [0.5, 0.5, 0.3], "range_without_RPBE": [0.5, 0.5, 0.3]}}}, "in_rev-vdW-DF2": {"apart": {"AlFI*": "Al to 2 Al and 2 Co; I to 2 Al and 2 Co", "AlF*": "Al to 2 Al and 2 Co", "I*": "I to 2 Al and 2 Co"}, "along_the_path": {"before": {"eV_against_the_top_on_the_structures_mesh": -0.21, "parting_Al1–I3_Å": 3.36, "bonded": "Al to 2 Al and 2 Co; I to 2 Al and 2 Co"}, "top": {"eV_against_the_top_on_the_structures_mesh": 0.0, "parting_Al1–I3_Å": 4.28, "bonded": "Al to 2 Al and 1 Co; I to 2 Al and 2 Co"}, "after": {"eV_against_the_top_on_the_structures_mesh": -0.41, "parting_Al1–I3_Å": 5.69, "bonded": "Al to 2 Al and 2 Co; I to 2 Al and 2 Co"}}, "at_the_top": {"bonds_to_the_slab_Å": {"Al1–Co(s)": [2.15], "Al1–Al(s)": [3.16, 3.16], "I3–Co(s)": [2.6, 2.64], "I3–Al(s)": [3.02, 3.03]}, "own_bonds_Å": {"Al1–F2": 1.66}, "bader_charge_e": 0.41, "bader_charges_e": {"Al1": 1.65, "F2": -0.88, "I3": -0.36}, "work_function_eV": {"clean": 5.0, "with_it": 5.05}, "d_band_centre_of_the_bonded_atoms_when_clean_eV": -0.72, "largest_move_of_a_slab_atom_Å": 0.11, "wavenumbers_cm-1": "47i 35 47 68 113 121 146 261 842", "structure_Å": "Al1 0.00 0.00 1.95; F2 -0.07 -0.09 3.60; I3 -2.47 -3.49 2.12; Al(s) -2.45 0.03 -0.04; Al(s) 0.85 -2.30 -0.04; Co(s) 0.03 0.04 -0.19; Al(s) -0.73 -4.66 -0.06; Al(s) -4.15 -2.24 -0.06; Co(s) -3.23 -4.57 -0.13; Co(s) -1.65 -2.33 -0.11"}}, "doubts": ["Some of these results are doubtful; see the notes after them."], "notes_on_the_results": {"doubts": ["AlFI* is 0.50 eV higher in rev-vdW-DF2 in the lowest pose found with no bond past the usual limit."]}, "run_times": ["a search for a fragment's poses with the learned potential PET-MAD (67 atoms): 360 s on 16 vCPUs (AMD EPYC).", "a search for a step's saddles with the learned potential PET-MAD (67 atoms): 759 s on 16 vCPUs (AMD EPYC).", "rev-vdW-DF2 search for a saddle and its ends in our DFT code, with the learned potential PET-MAD choosing the steps, 3 runs (67 atoms): 259 to 719 s each on 16 vCPUs (AMD EPYC, Intel Xeon).", "rev-vdW-DF2 relaxation of a slab in our DFT code (64 atoms): 17 s on 16 vCPUs (AMD EPYC).", "rev-vdW-DF2 single point on a slab in our DFT code, with a search for lower electronic states, 3 runs (64 to 67 atoms): 11 to 407 s each on 16 vCPUs (AMD EPYC).", "r²SCAN+rVV10 single point on a slab in our DFT code, with a search for lower electronic states, 2 runs (64 to 67 atoms): 62 to 262 s each on 16 vCPUs (AMD EPYC, Intel Xeon).", "optB88-vdW single point on a slab in our DFT code, with a search for lower electronic states, 2 runs (64 to 67 atoms): 23 to 89 s each on 16 vCPUs (AMD EPYC, Intel Xeon).", "RPBE single point on a slab in our DFT code, with a search for lower electronic states, 2 runs (64 to 67 atoms): 15 to 181 s each on 16 vCPUs (AMD EPYC, Intel Xeon).", "searches for saddles and their ends with a learned potential, and not DFT (67 atoms): 11 s on one shared H100.", "rev-vdW-DF2 force constants of an adsorbate by finite differences in our DFT code (67 atoms): 131 s on 16 vCPUs (AMD EPYC)."]}